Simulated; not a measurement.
{"formula": "Ce2ZrSe5", "space_group": "Pnma", "property": "magnetic ground state among collinear orders", "method": {"name": "r²SCAN", "program": "dft", "known_error": "On compounds of Ce, Yb and the actinides in our tests, it told rightly whether a magnet has a net moment or is an antiferromagnet in 29 of 41, and gave moments to 30 of 43 that have no magnetic order. Its competing phases and elements may have used any of our builds. Put on one zero, their energies agreed within 0.13 meV per atom in nine of ten, but about one magnetic run in fifty ended in another state."}, "notes": ["The moments are spins alone, and a site's is that within a sphere whose radius is about 0.4 of its atom's shortest bond.", "r²SCAN leaves the 4f electron of trivalent Ce at the Fermi level, which can make an insulator a metal. A partly filled 4f shell has several states in r²SCAN, and a calculation can end in one that is up to 0.1 eV per atom above the lowest.", "Beside the open 4f shell of trivalent Ce, Eu or Yb, the gap in r²SCAN usually opens at the 4f levels, and was 4 to 8 times too narrow in our tests on five oxides.", "The moment on Ce is the spin alone, without the orbital moment, which opposes the spin and is usually larger."], "caution": "Some of these results are doubtful; see the notes after them.", "structure": {"cell": {"a": 12.179, "b": 8.417, "c": 7.762}, "sites": [["Ce", "8d", 0.1763, 0.0011, 0.0364], ["Zr", "4c", 0.4919, 0.25, 0.0774], ["Se", "4c", 0.207, 0.25, 0.3231], ["Se", "4c", 0.3153, 0.25, 0.8457], ["Se", "4c", 0.4948, 0.25, 0.4463], ["Se", "8d", 0.0837, 0.0369, 0.6678]], "relaxed_in": "r²SCAN", "starting_structure": "a calculated one from the Materials Project"}, "values": {"magnetic_order": "ferromagnetic", "kind_of_order_is_decided_in_this_method": false, "net_moment_μB_per_formula_unit": 2.0, "magnetisation_T": 0.12, "site_moments_μB": {"Ce": 1.0}, "list_of_orders": [{"order": "parallel spins", "energy_meV_per_magnetic_atom": 0}, {"order": "spins opposed in half of the Ce–Ce pairs at 4.28 Å, none at 4.33 Å, half at 6.00 Å, none at 6.04 Å and half at 6.93 Å", "energy_meV_per_magnetic_atom": 0.0}, {"order": "spins opposed in all of the Ce–Ce pairs at 4.28 Å, none at 4.33 Å, all at 6.00 Å, none at 6.04 Å and all at 6.93 Å", "energy_meV_per_magnetic_atom": 0.2}, {"order": "spins opposed in all of the Ce–Ce pairs at 4.28 Å, all at 4.33 Å, all at 6.00 Å, all at 6.04 Å and none at 6.93 Å", "energy_meV_per_magnetic_atom": 0.6}]}, "ground_state": {"method": "r²SCAN", "program": "dft", "energy_above_hull_meV_per_atom": 0}, "notes_on_the_results": {"notes": ["By their coarse meshes of k-points, the list's energies can be several meV off.", "The lowest orders that were compared lie within 1 meV per magnetic atom of each other, so in this method the crystal would order only below about 10 K, if at all, unless other pairs of spins couple more strongly.", "The magnetic order is undecided, since the lowest states are too close to rank with confidence. One of them has opposed spins and no net moment, and the values are for another. The pairs that Se bridges at over 140° are Ce–Se–Ce at 6.00 to 6.93 Å (146 to 164°).", "This is the lowest state found from 35 collinear starts. The list's distances and energies, per Ce, are from rougher runs with fewer k-points, on the structure relaxed from parallel spins. The gap depends on the order: in r²SCAN and on the same k-points, another state, with opposed spins and no net moment, has a gap that is 0.14 eV wider. In the rougher runs, an opposed order at +1.9 meV per Ce has a gap in r²SCAN that is 0.19 eV wider than parallel spins'. The list leaves out further states, from +0.6 up."]}}